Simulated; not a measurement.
{"formula": "Ti3Te4Se2", "space_group": "P3m1", "property": "relaxed structure and formation energy", "method": {"name": "r²SCAN+rVV10", "program": "dft", "known_error": "On layered crystals in our tests, it missed measured formation enthalpies by 0.08 eV per atom and volumes by 1.9% on average. Its competing phases and elements may have used any of our builds. Put on one zero, their energies agreed within 0.13 meV per atom in nine of ten, but about one magnetic run in fifty ended in another state."}, "notes": ["A learned potential took the relaxation's first steps, and DFT finished it. No distortion of lower symmetry was looked for, except any that an order of spins or orbitals brings, so the crystal may be unstable against one.", "The values with spin–orbit coupling rest on a further run, with no atom moved. All the others leave it out.", "The hull is built from a list of measured and predicted phases of these elements, in the same method. Most of those were relaxed by a learned potential and then loosely by DFT, which in a few left the potential's cell as it was.", "In our tests the cohesive energies of 22 transition metals missed by 0.4 eV per atom on average, and a compound carries its elements' errors in proportion.", "The states at the Fermi level are averaged over about 0.1 eV.", "A label such as Ti1 counts that element's sites, in the structure's order.", "The formation energy is relative to ω-Ti (lower in r²SCAN+rVV10 than its usual form), trigonal Te and trigonal Se.", "Our list of phases has no other structure of this formula, so none was compared."], "values": {"formation_energy_eV_per_atom": -0.99, "energy_above_hull_meV_per_atom": 4, "cohesive_energy_eV_per_atom": 4.34, "band_gap_eV": 0.0, "states_at_fermi_level_per_eV_per_atom": 0.34, "unenhanced_sommerfeld_coefficient_mJ_per_K2_per_mol_of_atoms": 0.81, "density_g_per_cm3": 5.83, "volume_Å3_per_atom": 25.72, "magnetic_order": "none", "formation_energy_with_spin_orbit_eV_per_atom": -0.987, "band_gap_with_spin_orbit_eV": 0.0, "states_at_fermi_level_with_spin_orbit_per_eV_per_atom": 0.36, "dimensions_of_bonding": 2, "is_polar": true, "nearest_neighbours_Å": {"Ti–Se": 2.54, "Ti–Te": 2.75}, "neighbours": {"Ti1": "6 Te at 2.75 Å [TiTe₆ octahedron, angles 84 to 96°]", "Ti2 and Ti3": "3 Se at 2.54 Å and 3 Te at 2.79 Å [TiSe₃Te₃ octahedron, angles 83 to 93°]", "Te1 and Te4": "3 Ti at 2.75 Å", "Te2 and Te3": "3 Ti at 2.79 Å", "Se1 and Se2": "3 Ti at 2.54 Å"}, "shortest_distances_of_other_pairs_Å": {"Ti–Ti": 3.69}, "lowest_mixture_of_other_formulas": [{"formula": "TiTeSe", "space_group": "P3m1", "share_of_atoms": 0.667, "formation_energy_eV_per_atom": -1.076, "structure_is_from": "the Materials Project"}, {"formula": "TiTe2", "space_group": "P-3m1", "share_of_atoms": 0.333, "formation_energy_eV_per_atom": -0.83, "structure_is_from": "the Materials Project"}], "energy_above_that_mixture_meV_per_atom": 4}, "structure": {"cell": {"a": 3.694, "c": 19.586}, "sites": [["Ti", "1a", 0, 0, 0], ["Ti", "1a", 0, 0, 0.3209], ["Ti", "1a", 0, 0, 0.6468], ["Te", "1b", "1/3", "2/3", 0.089], ["Te", "1b", "1/3", "2/3", 0.4129], ["Te", "1b", "1/3", "2/3", 0.7388], ["Te", "1c", "2/3", "1/3", 0.9114], ["Se", "1c", "2/3", "1/3", 0.2503], ["Se", "1c", "2/3", "1/3", 0.5763]], "relaxed_in": "r²SCAN+rVV10", "before_relaxation": {"source": "a guess, made by putting other elements into another crystal's structure, and relaxing or resizing it with learned potentials", "space_group": "P3m1", "cell": {"a": 3.706, "c": 20.076}, "sites": [["Ti", "1a", 0, 0, 0], ["Ti", "1a", 0, 0, 0.3212], ["Ti", "1a", 0, 0, 0.6474], ["Te", "1b", "1/3", "2/3", 0.0873], ["Te", "1b", "1/3", "2/3", 0.4109], ["Te", "1b", "1/3", "2/3", 0.7371], ["Te", "1c", "2/3", "1/3", 0.9125], ["Se", "1c", "2/3", "1/3", 0.2514], ["Se", "1c", "2/3", "1/3", 0.5776]]}}, "notes_on_the_results": {"notes": ["Through its 6 Te, Ti1 shares edges with 6 Ti. Through their 3 Te and 3 Se, Ti2 and Ti3 each share edges with 6 Ti.", "The strongest bonds, judged by their lengths, form layers, and the shortest contact between those is Te–Se at 3.81 Å.", "The relaxed crystal is itself among the listed phases, one built by analogy with a form of Ti₃Se₂S₄.", "No lower state came from starting with parallel spins. The first, coarse run had moments, which died in the relaxation."]}, "run_times": {"relaxation_and_ground_state": ["The learned potential PET-MAD, first guess at the structure, which DFT may not use (9 atoms): 16 s on 4 vCPUs (AMD EPYC).", "r²SCAN+rVV10 single point, 4 runs (9 atoms): from 17 s (200 k-points, light settings) to 28 s (200 k-points, spin-polarised, light settings) on 4 vCPUs (AMD EPYC), summing to 87 s.", "r²SCAN+rVV10 relaxation, 3 runs (9 atoms): from 17 s (441 k-points, 4 steps) to 28 s (200 k-points, spin-polarised, 7 steps) on 16 vCPUs (AMD EPYC), summing to 72 s.", "r²SCAN+rVV10 single point with band energies (9 atoms, 242 k-points, bands at 115 k-points): 15 s on 16 vCPUs (AMD EPYC).", "r²SCAN+rVV10 single point with density of states (9 atoms, 144 k-points, 1,152-point k-mesh for the density of states): 11 s on 16 vCPUs (AMD EPYC).", "r²SCAN+rVV10+SOC single point with density of states (9 atoms, 144 k-points, 1,152-point k-mesh for the density of states): 49 s on 16 vCPUs (AMD EPYC).", "Together these used 46 vCPU-minutes."]}}